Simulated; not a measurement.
{"formula": "MgSnP2", "space_group": "I-42d", "property": "dielectric response", "method": {"name": "r²SCAN perturbation theory, at 0 K", "program": "dft", "known_error": "In our tests against measurements, in r²SCAN, electronic permittivities of main-group and closed-shell compounds were typically 4% too high (65 crystals), and static ones under 20 were 4% off (85, mostly measured at room temperature)."}, "notes": ["The indices and the reflectance, at normal incidence, hold well below the gap and above the vibrations, and the polarisability is by Clausius and Mossotti's relation. A single permittivity is a mean over directions, and the single index and the reflectance follow from the mean electronic permittivity. The principal indices are listed lowest first, and the birefringence is their spread.", "Tensors have x along a and y in the plane of a and b, and a Born tensor is that of the atom at its site's listed position, with a row for each direction of the field.", "The listed frequencies are harmonic, at Γ and transverse, with each degenerate set given once. Stability away from Γ wasn't calculated.", "The static permittivity is for a cell that keeps its shape, so it leaves out any part from a piezoelectric strain.", "The values leave out spin–orbit coupling.", "The remaining notes are on the crystal's structure and ground state.", "The gap in r²SCAN is typically 20 to 30% too narrow, by our tests."], "structure": {"cell": {"a": 5.901, "c": 11.494}, "sites": [["Mg", "4a", 0, 0, 0], ["Sn", "4b", 0, 0, 0.5], ["P", "8d", 0.2538, 0.25, 0.125]], "relaxed_in": "r²SCAN", "starting_structure": "a calculated one from the Materials Project"}, "values": {"static_permittivity": 10.7, "electronic_permittivity": 8.13, "ionic_permittivity": 2.53, "refractive_index": 2.85, "principal_refractive_indices": [2.818, 2.818, 2.919], "birefringence": 0.102, "reflectance_below_the_gap": 0.231, "electronic_polarisability_Å3_per_formula_unit": 16.8, "static_permittivity_tensor": [[10.4, 0, 0], [0, 10.4, 0], [0, 0, 11.2]], "electronic_permittivity_tensor": [[7.94, 0, 0], [0, 7.94, 0], [0, 0, 8.52]], "born_charges_e": [{"site": "Mg", "mean": 1.88, "tensor": [[2.01, 0.34, 0], [-0.34, 2.01, 0], [0, 0, 1.62]]}, {"site": "Sn", "mean": 2.64, "tensor": [[2.51, -0.63, 0], [0.63, 2.51, 0], [0, 0, 2.89]]}, {"site": "P", "mean": -2.26, "tensor": [[-2.14, 0, 0], [0, -2.38, 0.12], [0, 0.01, -2.26]]}], "infrared_active_frequencies_cm-1": [91, 121, 135, 237, 325, 331, 337, 344, 354], "permittivity_that_each_adds": [0.0, 0.15, 0.07, 0.0, 0.38, 0.64, 0.11, 1.09, 0.09], "other_optical_frequencies_cm-1": [118, 255, 273, 296, 322, 365], "highest_polar_longitudinal_frequency_cm-1": 388}, "ground_state": {"method": "r²SCAN", "program": "dft", "energy_above_hull_meV_per_atom": 0, "magnetic_order": "none"}, "notes_on_the_results": {"notes": ["Of the 2.53 that the ions add to the mean permittivity, 1.09 comes from the vibration at 344 cm⁻¹ (kinetic energy 56% P and 40% Mg), 0.64 from that at 331 cm⁻¹ (72% P, 15% Mg and 13% Sn) and 0.38 from that at 325 cm⁻¹ (76% P, 14% Sn and 11% Mg). The lowest vibration that adds 0.1 or more is at 121 cm⁻¹ (40% Mg, 32% P and 27% Sn), and adds 0.15. The polar vibrations' mean frequency, weighted by what each adds and taken over inverse squares, is 271 cm⁻¹.", "The lowest optical vibration's kinetic energy is 67% Sn, 21% P and 11% Mg, and the highest one's 68% P and 31% Mg."]}, "run_times": {"this_property": ["r²SCAN DFPT Γ-point phonons, permittivity and Born charges with their ground state (8 atoms, 75 k-points, 672-point k-mesh for the field's response in a reduced basis): 2.1 min on 16 vCPUs (AMD EPYC)."]}}